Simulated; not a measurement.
{"formula": "Ni9SnGe2", "space_group": "P4/mmm", "property": "Bader charges", "method": {"name": "r²SCAN, with Bader's analysis of the density", "program": "our DFT code", "known_error": "In our tests on over 100 crystals, our DFT code's and VASP's mean charges of an element differed by 0.01 e in the median, and by about 0.3 e at most, in perchlorates, where our DFT code's match a calculation with all the electrons."}, "notes": ["Sites are numbered by element in the order of the structure's list, and are given only where an element's atoms differ by 0.05 e or more.", "A Bader charge is not an oxidation state: in a salt it's usually smaller, and in an alloy it also counts how the atoms share the space.", "Our own script averages the atoms' charges, and gives any maximum of the density on a bond between two like atoms of a non-metal or metalloid to those atoms.", "Electrons between the atoms, as in an electride, count as an atom's unless the density has a maximum there.", "The values leave out spin–orbit coupling."], "caution": "The crystal's structure or ground state is in some doubt; see the notes after the results.", "structure": {"cell": {"a": 3.594, "c": 10.714}, "sites": [["Ni", "1a", 0, 0, 0], ["Ni", "2e", 0, 0.5, 0.5], ["Ni", "2g", 0, 0, 0.3388], ["Ni", "4i", 0, 0.5, 0.1781], ["Sn", "1c", 0.5, 0.5, 0], ["Ge", "2h", 0.5, 0.5, 0.3379]], "relaxed_in": "r²SCAN", "starting_structure": "a calculated one from the Alexandria database"}, "values": {"mean_charges_e": {"Ni": -0.11, "Sn": 0.6, "Ge": 0.21}, "charges_of_unlike_sites_e": {"Ni1": -0.23, "Ni2": -0.08, "Ni3": -0.06, "Ni4": -0.13}, "mean_basin_volumes_Å3": {"Ni": 11.0, "Sn": 14.4, "Ge": 12.5}}, "ground_state": {"method": "r²SCAN", "program": "our DFT code", "energy_above_hull_meV_per_atom": 9, "magnetic_order": "ferromagnetic", "kind_of_order_is_decided_in_this_method": false}, "notes_on_the_results": {"notes": ["The remaining notes are on the crystal's structure and ground state.", "The magnetic order is undecided, since the lowest states are too close to rank with confidence. DFT often gives a metal weak moments that the real one lacks, so this one's may not be real."]}, "run_times": {"this_property": ["Our DFT code, r²SCAN single point with Bader charges (12 atoms, 600 k-points, spin-polarised): 68 s on 16 vCPUs (AMD EPYC)."]}}